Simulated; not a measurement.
{"formula": "LaS2", "space_group": "Pnma", "property": "point defect", "of": {"defect": "As on S's site", "site": ["S", "4c", 0.3939, 0.25, 0.1432]}, "method": {"name": "HSE06 supercell at one k-point, with the atoms held where r²SCAN left them after a search in PBEsol, and corrected for its size", "program": "VASP 6.6.1, with our DFT code for the band gap and the permittivities, and pydefect 0.10.1 for the correction"}, "notes": ["Only the nearest neighbours are listed, so longer bonds may be left out."], "caution": "Some of these results are doubtful; see the notes after them.", "structure": {"cell": {"a": 8.185, "b": 16.42, "c": 4.165}, "sites": [["La", "8d", 0.1301, 0.1116, 0.2161], ["S", "4c", 0.0995, 0.25, 0.6591], ["S", "4c", 0.3939, 0.25, 0.1432], ["S", "8d", 0.1255, 0.5672, 0.2378]], "relaxed_in": "r²SCAN", "starting_structure": "a calculated one from the Materials Project"}, "values": {"host_band_gap_eV": 1.3, "stable_charges": [1, -1], "transition_levels": [{"charges": "+1/-1", "above_valence_band_eV": 0.45, "below_conduction_band_eV": 0.85}]}, "ground_state": {"method": "r²SCAN", "program": "our DFT code", "energy_above_hull_meV_per_atom": 0, "magnetic_order": "none"}, "notes_on_the_results": {"notes": ["Charges from +3 to −1 were calculated, in a supercell of 96 atoms whose images lie 11.7 Å apart. There, at one mean-value k-point, away from Γ, VASP relaxed 16 defect structures with PBEsol, and then, with r²SCAN, the best at each charge that the defect held. A relaxation stops, often at its first step in the second functional, once it is predicted to gain under 4 meV more in the first or 8 meV in the second, and that gain is counted. One that runs out of steps may have up to 50 meV left. The size correction (after Kumagai and Oba) uses a static permittivity of 16.3 to 19.6 by axis. Of three sites it is on the one that is lowest at a charge of −1, by 0.08 and 1.98 eV in PBEsol. Its other charges were started only there, and on another site its levels may differ.", "VASP then ran HSE06 on four of the defect's structures and on the perfect cell, with the atoms held. Those are the states that were stable in r²SCAN or might become so, and the hybrid hasn't tested any other charge. The valence-band top is the perfect cell's highest level, moved by r²SCAN's step from its k-point to the true top, and the gap of 1.3 eV is HSE06's by our DFT code.", "As the Fermi level rises through the gap, the defect's charge goes from +1 to −1. (+1/−1) lies 0.45 eV above the valence-band top and 0.85 eV below the conduction-band bottom. It takes more than one electron at once (negative U), and there the charge 0 lies 0.14 eV higher.", "Counting from the valence-band top, the study from r²SCAN's energies, in the same gap, has (+1/−1) at 0.38 eV.", "At a charge of −1, it has 2 S at 2.29 Å, where S had 1 S at 2.10 Å, and one S atom has moved 0.8 Å towards the defect's site. At a charge of +1, it has 2 S at 2.24 to 2.48 Å, where S had 1 S at 2.10 Å, and lies 0.4 Å off the site.", "Much of the conduction-band bottom lies on La, whose 4f levels r²SCAN misplaces, so the defect's levels are less sure than usual.", "The remaining notes are on the crystal's structure and ground state.", "The crystal's relaxation began in space group Pna2_1 with 24 atoms in the primitive cell, and ended within 0.03 Å of the higher symmetry of space group Pnma.", "At its size, the gap in r²SCAN is typically 20 to 40% too narrow, by our tests, and can be under half the real one."], "on_the_method": {"known_error": "Only two deep acceptors' levels were checked, which were 0.06 and 0.13 eV deeper than measured."}}, "run_times": {"this_property": ["Our DFT code, r²SCAN single point (24 atoms, 16 k-points): 20 s on 4 vCPUs (AMD EPYC).", "Our DFT code, HSE06 single point with band energies (24 atoms, 30 k-points, bands at 1 k-point): 3.4 min on 32 vCPUs (AMD EPYC).", "Our DFT code, r²SCAN single point with band energies (24 atoms, 32 k-points, bands at 4 k-points): 36 s on 4 vCPUs (AMD EPYC).", "Our DFT code, r²SCAN DFPT Γ-point phonons, permittivity and Born charges with their ground state (24 atoms, 40 k-points, further k-points of its own for the field's response): 2.6 min on 16 vCPUs (AMD EPYC).", "pydefect, finite-size charge corrections, 37 runs: 2 to 6 s each on 4 vCPUs (AMD EPYC), summing to 1.8 min.", "Its runs, timed or not, include those on the perfect crystal, and the semilocal search for the defect's structures."]}}